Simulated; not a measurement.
{"formula": "Ba2Sr2PdAu2", "space_group": "C2/m", "property": "orbital make-up of the electronic states", "method": {"name": "r²SCAN, with Löwdin's projections of the states", "program": "our DFT code", "known_error": "In our tests on 61 crystals, our DFT code and VASP agreed within 0.05 eV on a centre and 1 point on a share nine times in ten, but another choice of orbitals often changes a share by 10 to 60% of itself, and typically moves a centre by 0.1 eV, or by 0.3 for an early metal's d and 0.7 for a metal's p."}, "notes": ["Our DFT code projects the states on free atoms' orbitals, made orthogonal by Löwdin's method, and our own script averages over energy, so counts and shares are approximate.", "A shell's centre is the mean energy of the middle 80% of its filled states, over all its element's atoms, and its marks are the means around their 10% and 90% points. Its count includes its share of the bonds, so a formally empty shell has one too.", "Energies are from the Fermi level, and states are counted down to −12 eV, or −17 for Ba 5p. A shell may have gaps between its marks, so its centre is a mean and needn't be a level. Weight in a distant band can pull a mark far out, and the centre too.", "Densities of states are of both spins, and are converged to about 5%, except beside narrow peaks and in dips. Those at the Fermi level are averaged over about 0.1 eV, so beside a steep edge they take in its tail.", "The rest of the states lies in shells that aren't named, such as most elements' outer s, or in no orbital, as between the atoms. Most metals' empty p shells aren't projected on, so their neighbours' counts and shares take in part of that weight.", "The empty d shells of Ba and Sr are projected on for the shares, and not for the counts.", "The d shells of Ba and Sr are wide enough to take in part of the neighbours' states, so their weight at the Fermi level can be too high.", "These states are calculated without spin–orbit coupling, which would split Au 5d and Ba 5p."], "values": {"filled_shells": {"Ba 5p": {"electrons_per_atom": 6.0, "centre_eV": -14.1, "lower_mark_eV": -14.2, "upper_mark_eV": -13.9}, "Pd 4d": {"electrons_per_atom": 9.7, "centre_eV": -2.83, "lower_mark_eV": -3.0, "upper_mark_eV": -2.7}, "Au 5d": {"electrons_per_atom": 9.9, "centre_eV": -4.62, "lower_mark_eV": -5.0, "upper_mark_eV": -4.3}}, "states_at_the_fermi_level_per_eV_per_atom": 0.6, "mean_states_per_eV_per_atom_in_ranges_from_the_fermi_level": {"−1.5 to 0 eV": 0.38, "−0.3 to 0 eV": 0.51, "0 to 0.3 eV": 0.66, "0 to 1.5 eV": 0.86}, "shares_at_the_fermi_level_percent": {"Ba 5d": 35, "Sr 4d": 27, "Pd 4d": 1, "Au 5d": 1, "the rest": 35}, "states_at_the_fermi_level_per_eV_per_atom_of_its_element": {"Ba 5d": 0.73, "Sr 4d": 0.58, "Pd 4d": 0.058, "Au 5d": 0.029}}, "structure": {"cell": {"a": 15.399, "b": 4.363, "c": 8.557, "beta": 117.38}, "sites": [["Ba", "4i", 0.4639, 0, 0.23], ["Sr", "4i", 0.2147, 0, 0.2791], ["Pd", "2a", 0, 0, 0], ["Au", "4i", 0.1133, 0, 0.5424]], "relaxed_in": "r²SCAN", "starting_structure": "a calculated one from the Alexandria database"}, "ground_state": {"method": "r²SCAN", "program": "our DFT code", "energy_above_hull_meV_per_atom": 58, "magnetic_order": "none"}, "notes_on_the_results": {"notes": ["Within 1.5 eV of the Fermi level the density of states, per eV and atom and averaged over about 0.1 eV, is highest (1.11) at the upper end of that range. Within 1.5 eV of the Fermi level it is lowest (0.053) at −1.40 eV."]}, "run_times": {"this_property": ["Our DFT code, r²SCAN single point with density of states, 2 runs (7 atoms, 405 k-points, 2,304-point k-mesh for the density of states): 59 to 63 s each on 16 vCPUs (AMD EPYC).", "Of these, the runs added for the analysis of the shells (methods run: r²SCAN) used 16 vCPU-minutes.", "Of these, the runs added for the analysis of the Fermi level (methods run: r²SCAN) used 17 vCPU-minutes.", "A calculation may also rest on runs that weren't added for it."]}}